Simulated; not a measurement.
{"formula": "Ba2UTiTe7", "space_group": "Pnma", "property": "Bader charges", "method": {"name": "r²SCAN+rVV10, with Bader's analysis of the density", "program": "our DFT code", "known_error": "In our tests on over 100 crystals, our DFT code's and VASP's mean charges of an element differed by 0.01 e in the median, and by about 0.3 e at most, in perchlorates, where our DFT code's match a calculation with all the electrons."}, "notes": ["Sites are numbered by element in the order of the structure's list, and are given only where an element's atoms differ by 0.05 e or more.", "A Bader charge is not an oxidation state: in a salt it's usually smaller, and in an alloy it also counts how the atoms share the space.", "Our own script averages the atoms' charges, and gives any maximum of the density on a bond between two like atoms of a non-metal or metalloid to those atoms.", "Electrons between the atoms, as in an electride, count as an atom's unless the density has a maximum there.", "The values leave out spin–orbit coupling.", "The remaining notes are on the crystal's structure and ground state.", "A partly filled 5f shell has several states in r²SCAN, and a calculation can end in one that is up to 0.1 eV per atom above the lowest, with another gap and another ranking of the magnetic orders. In our tests, r²SCAN's volumes for metals with moments on uranium ran from 4% too small to 7% too large.", "DFT can miss strong correlation in the 5f bands of uranium, so the real states at the Fermi level may be quite different.", "r²SCAN+rVV10 can give a metal moments that are too large, or that the real one lacks, and can choose the wrong order."], "caution": "The crystal's structure or ground state is in some doubt; see the notes after the results.", "structure": {"cell": {"a": 12.619, "b": 6.185, "c": 18.762}, "sites": [["Ba", "4c", 0.0554, 0.25, 0.2254], ["Ba", "4c", 0.174, 0.25, 0.5591], ["U", "4c", 0.2076, 0.25, 0.8758], ["Ti", "4a", 0, 0, 0], ["Te", "4c", 0.178, 0.25, 0.0413], ["Te", "4c", 0.3624, 0.25, 0.4169], ["Te", "4c", 0.4591, 0.25, 0.6233], ["Te", "8d", 0.0794, 0.5004, 0.3991], ["Te", "8d", 0.1914, 0.0007, 0.7313]], "relaxed_in": "r²SCAN+rVV10", "starting_structure": "a calculated one from the Materials Project"}, "values": {"mean_charges_e": {"Ba": 1.42, "U": 1.71, "Ti": 1.41, "Te": -0.85}, "charges_of_unlike_sites_e": {"Te1": -1.04, "Te2": -1.03, "Te3": -1.04, "Te4": -0.71, "Te5": -0.71}, "mean_basin_volumes_Å3": {"Ba": 27.9, "U": 22.0, "Ti": 11.4, "Te": 39.6}}, "ground_state": {"method": "r²SCAN+rVV10", "program": "our DFT code", "energy_above_hull_meV_per_atom": 0, "magnetic_order": "ferromagnetic", "kind_of_order_is_decided_in_this_method": false}, "notes_on_the_results": {"notes": ["The remaining notes are on the crystal's structure and ground state.", "The ground state's moments on uranium are the spins alone, without the orbital moments that spin–orbit coupling brings. The real moments on uranium, and their order, may be quite different, and in many such metals they vanish.", "The magnetic order is undecided, since the lowest states are too close to rank with confidence."]}, "run_times": {"this_property": ["Our DFT code, r²SCAN+rVV10 single point with Bader charges (44 atoms, 90 k-points, spin-polarised): 23 min on 16 vCPUs (Intel Xeon)."]}}